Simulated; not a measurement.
{"formula": "Y5Fe2Cu", "space_group": "I4/mcm", "property": "magnetic ground state among collinear orders", "method": {"name": "r²SCAN", "program": "dft", "known_error": "On metals of V to Ni other than oxides and halides in our tests, it told rightly whether a magnet has a net moment or is an antiferromagnet in 82 of 96, made strong magnets' net moments 14% too large on average, and gave moments to 13 of 22 that have no magnetic order. Its competing phases and elements may have used any of our builds. Put on one zero, their energies agreed within 0.13 meV per atom in nine of ten, but about one magnetic run in fifty ended in another state."}, "notes": ["The moments are spins alone, and a site's is that within a sphere whose radius is about 0.4 of its atom's shortest bond.", "A label such as Y1 counts that element's sites, in the structure's order.", "Moments that are too large can reverse the polarisation's sign, as they do in iron.", "r²SCAN puts the magnetic metals Cr, Fe and Co too low in energy beside many of their compounds, so one that has been made can seem unstable, most of all where that element is among its competing phases.", "In our tests r²SCAN made most magnetic metals' net moments too large, a few by over half. A weak moment can be several times too large, and even a large one may not be real."], "caution": "Some of these results are doubtful; see the notes after them.", "structure": {"cell": {"a": 7.249, "c": 14.9}, "sites": [["Y", "4c", 0, 0, 0], ["Y", "16l", 0.1764, 0.6764, 0.1451], ["Fe", "8h", 0.3906, 0.8906, 0], ["Cu", "4a", 0, 0, 0.25]], "relaxed_in": "r²SCAN", "starting_structure": "a guess, made by putting other elements into a known structure and scaling its cell"}, "values": {"magnetic_order": "ferromagnetic", "kind_of_order_is_decided_in_this_method": true, "net_moment_μB_per_formula_unit": 1.9, "magnetisation_T": 0.11, "site_moments_μB": {"Y1": -0.22, "Y2": -0.26, "Fe": 2.44, "Cu": -0.06}, "spin_polarisation_at_fermi_level_percent": -9, "list_of_orders": [{"order": "parallel spins", "energy_meV_per_magnetic_atom": 0}, {"order": "spins opposed in none of the Fe–Fe pairs at 2.24 Å, none at 4.16 Å and all at 7.62 Å", "energy_meV_per_magnetic_atom": 16.7}, {"order": "spins opposed in none of the Fe–Fe pairs at 2.24 Å, half at 4.16 Å and all at 7.62 Å", "energy_meV_per_magnetic_atom": 20}, {"order": "spins opposed in none of the Fe–Fe pairs at 2.24 Å, half at 4.16 Å and none at 7.62 Å", "energy_meV_per_magnetic_atom": 21}, {"order": "spins opposed in all of the Fe–Fe pairs at 2.24 Å, half at 4.16 Å and half at 7.62 Å", "energy_meV_per_magnetic_atom": 180}]}, "ground_state": {"method": "r²SCAN", "program": "dft", "energy_above_hull_meV_per_atom": 104}, "notes_on_the_results": {"notes": ["By their coarse meshes of k-points, the list's energies can be several meV off.", "The polarisation is averaged over about 0.1 eV, and is negative since it favours the minority spin.", "The opposed moments on Y are too small to count in the order's name, and over 0.5 μB they would make it ferrimagnetic.", "This is the lowest state found from ten collinear starts. The list's distances and energies, per Fe, are from rougher runs with fewer k-points, on the structure relaxed from parallel spins. With the two compared states relaxed and with the full k-points, the best other state (spins opposed in none of the pairs at 2.24 Å, half at 4.16 Å and none at 7.62 Å) lies 8.5 meV per Fe higher. The list leaves out further states, from +97 up.", "The best other state, which lay at +21 meV per Fe in the rougher runs, has relaxed into a structure that differs from the ground state's by a strain of up to 2.7% and shifts of up to 0.03 Å. A start with parallel spins that is relaxed from there reaches no clearly lower form."]}}